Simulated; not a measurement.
{"formula": "K3Nb(O2)4", "space_group": "I-42m", "property": "band gap", "method": {"name": "HSE06, without phonons or spin–orbit coupling, but for the values that name the coupling", "program": "dft"}, "notes": ["Coordinates of k are in the reciprocal axes of the conventional cell."], "structure": {"cell": {"a": 6.814, "c": 7.749}, "sites": [["K", "2a", 0, 0, 0], ["K", "4d", 0, 0.5, 0.25], ["Nb", "2b", 0, 0, 0.5], ["O", "8i", 0.1402, 0.1402, 0.309], ["O", "8i", 0.2127, 0.2127, 0.478]], "relaxed_in": "r²SCAN", "starting_structure": "a calculated one from the Materials Project"}, "values": {"band_gap_eV": 4.63, "gap_type": "indirect", "valence_top_at": "zone-boundary point k = (0.5, 0.5, 0)", "conduction_bottom_at": "zone-boundary point k = (0, 0, 1)", "least_direct_gap_eV": 4.77, "least_direct_gap_at": "zone-boundary point k = (0, 0, 1)", "band_gap_with_spin_orbit_eV": 4.63}, "ground_state": {"method": "r²SCAN", "program": "dft", "energy_above_hull_meV_per_atom": 95, "band_gap_eV": 3.3, "magnetic_order": "none"}, "notes_on_the_results": {"notes": ["Spin–orbit coupling doesn't change the gap in r²SCAN on this structure, and so is taken not to change HSE06's."], "on_the_method": {"known_error": "In our tests on 35 oxides of early transition metals to which it gave over 4 eV, HSE06's gap was always wider than the measured one, mostly an edge of absorption, by 1.0 eV on average."}}, "run_times": {"this_property": ["HSE06 single point with band energies (12 atoms, 3×3×3 k-mesh, bands at 4 k-points): 10 s on 16 vCPUs (AMD EPYC).", "r²SCAN+SOC single point with band energies (12 atoms, 75 k-points, with a search for the band edges over many further k-points): 26 s on 16 vCPUs (AMD EPYC).", "Together these used 9.6 vCPU-minutes.", "Of these, the runs added for a study of the band edges with spin–orbit coupling (methods run: r²SCAN+SOC) used 6.9 vCPU-minutes.", "A calculation may also rest on runs that weren't added for it."]}}